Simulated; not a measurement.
{"formula": "Zr2IrGa2", "space_group": "P4/mbm", "property": "electric field gradients and quadrupole couplings", "method": {"name": "r²SCAN", "program": "dft", "known_error": "These runs use's own PAW data, which differ from the ground state's."}, "notes": ["The gradients are for atoms at rest. Vzz is the tensor's principal value of largest size. A coupling is the size of eQVzz/h, for the isotope's tabulated quadrupole moment Q (Stone, IAEA, INDC(NDS)-0833, 2021).", "Spin–orbit coupling is left out, which can move the gradients at and beside Ir. In our tests it moved some heavy elements' by next to nothing, and Bi's in Bi₂Se₃ by over half."], "caution": "Some of these results are doubtful; see the notes after them.", "values": {"sites": {"Zr": {"Vzz_1e21_V_per_m2": -5.65, "asymmetry": 0.51, "isotope": "91Zr", "quadrupole_coupling_size_MHz": 24.0, "highest_NQR_line_MHz": 6.88}, "Ir": {"Vzz_1e21_V_per_m2": 14.9, "asymmetry": 0.0, "Vzz_axis": "along c", "isotope": "191Ir", "quadrupole_coupling_size_MHz": 295, "highest_NQR_line_MHz": 147}, "Ga": {"Vzz_1e21_V_per_m2": 2.38, "asymmetry": 0.08, "isotope": "69Ga", "quadrupole_coupling_size_MHz": 9.84, "highest_NQR_line_MHz": 4.93}}}, "structure": {"cell": {"a": 6.588, "c": 4.033}, "sites": [["Zr", "4g", 0.1733, 0.6733, 0], ["Ir", "2b", 0, 0, 0.5], ["Ga", "4h", 0.3671, 0.8671, 0.5]], "relaxed_in": "r²SCAN", "starting_structure": "a calculated one from the Alexandria database"}, "ground_state": {"method": "r²SCAN", "program": "dft", "energy_above_hull_meV_per_atom": 36, "magnetic_order": "none"}, "notes_on_the_results": {"notes": ["By Löwdin's projections in the DFT code, Ir's d orbitals hold 7.99 electrons, and dxy + dx²−y² − (dxz + dyz)/2 − dz² is −0.18, with z along the axis of Vzz. These counts move charge from anions to cations, so they compare only between sites with like neighbours, and to about 0.03 electron. A positive imbalance makes Vzz more positive, but uneven p orbitals, which aren't counted, often outweigh it.", "The gradient at Ir is less sure than the known error says.", "At Zr and Ga, a coarser mesh of k-points may change the gradient by up to a quarter, or by 0.04 × 10²¹ V/m² where it is small.", "The remaining notes are on the crystal's structure and ground state.", "Another structure of this formula, one from Alexandria in space group P4/mnc, lies 19 meV per atom below the crystal."]}, "run_times": {"this_property": ["r²SCAN single point with electric field gradients (10 atoms, 2,268 k-points): 74 s on 4 vCPUs (Intel Xeon).", "r²SCAN single point with electric field gradients on a coarser k-mesh as a check (10 atoms, 1,078 k-points): 32 s on 4 vCPUs (Intel Xeon).", "r²SCAN single point (10 atoms, 504 k-points): 44 s on 4 vCPUs (Intel Xeon).", "Together these used 10 vCPU-minutes."]}}